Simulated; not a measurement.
{"formula": "AlTe", "space_group": "R3m", "property": "one free layer's structure and bands, and the energy to peel it off the crystal", "method": {"name": "r²SCAN+rVV10, with HSE06 for the gap that is marked so", "program": "dft", "known_error": "In our tests its exfoliation energies lay within the wide scatter of measurements for three crystals and 35% under the one measurement for a fourth, the gaps of 11 monolayers were on average a fifth narrower than tunnelling spectra give on a substrate (which itself narrows them), and the ionisation energies of three dichalcogenides were within 0.15 eV of the usual values on a substrate, so that with the narrow gaps their affinities came out 0.4 to 0.6 eV too large, while wide-gap BN's ionisation energy was 1.5 eV too small. Those tests were all without HSE06."}, "notes": ["The layer's other figures leave out spin–orbit coupling.", "The shortest contact between the crystal's layers is Te–Te.", "The layer was relaxed with about 14 Å of vacuum between its images, keeping its symmetry, and wasn't tested for distortions or unstable vibrations. Its cell is converged to about 0.3% by its stress, with any steps made between relaxations in fixed cells.", "The space group and the ground state are the bulk crystal's, as are the sizes of the errors in the later notes, though their warnings about the method hold for the layer too.", "The remaining notes are on the crystal's structure and ground state.", "Without spin–orbit coupling, a narrow gap in r²SCAN+rVV10 of a compound of Sb, Te, Hg or Tl can be too wide as well as too narrow."], "caution": "Some of these results are doubtful; see the notes after them.", "structure": {"free_layer": {"layer_group_in_its_standard_setting": "p-6m2", "cell": {"a": 4.082, "b": 4.082, "gamma": 120.0}, "columns": ["element", "x", "y", "height_Å"], "atoms": [["Al", 0.6667, 0.3333, -1.282], ["Al", 0.6667, 0.3333, 1.282], ["Te", 0.0, 0.0, -2.546], ["Te", 0.0, 0.0, 2.546]], "relaxed_in": "r²SCAN+rVV10"}, "bulk_crystal": {"cell": {"a": 4.082, "c": 26.024}, "sites": [["Al", "3a", 0, 0, 0], ["Al", "3a", 0, 0, 0.0985], ["Te", "3a", 0, 0, 0.2847], ["Te", "3a", 0, 0, 0.4805]], "relaxed_in": "r²SCAN+rVV10", "starting_structure": "a calculated one from the Alexandria database"}}, "values": {"exfoliation_energy_meV_per_Å2": 13.9, "exfoliation_energy_meV_per_atom": 50, "layer_band_gap_eV": 2.09, "layer_gap_is_direct": false, "layer_least_direct_gap_eV": 2.7, "layer_valence_top_at": "a point 0.2 of the way from Γ to K", "layer_conduction_bottom_at": "M", "layer_band_gap_hse06_eV": 2.45, "layer_band_gap_with_spin_orbit_eV": 1.98, "layer_ionisation_energy_eV": 5.58, "layer_electron_affinity_eV": 3.49, "layer_magnetic_order": "none", "layer_thickness_between_outermost_nuclei_Å": 5.09, "layer_strain_when_freed_percent": 0.0, "layer_spacing_in_the_crystal_Å": 8.67, "shortest_contact_between_layers_Å": 4.29}, "ground_state": {"method": "r²SCAN+rVV10", "program": "dft", "energy_above_hull_meV_per_atom": 2, "magnetic_order": "none"}, "notes_on_the_results": {"notes": ["Where the edges lie is less sure than the gap, since other valleys may come close.", "In HSE06, by the DFT code, at the same positions and without spin–orbit coupling, the layer's gap is 2.45 eV, indirect by 0.64 eV. The crystal's gap in HSE06 is 1.46 eV.", "In the DFT code's r²SCAN+rVV10, the layer's gap is 1.98 eV with spin–orbit coupling and 2.09 eV without."]}, "run_times": {"this_property": ["r²SCAN+rVV10 single point, 5 runs (4 atoms): from 6 s (25 k-points, cell with vacuum) to 11 s (144 k-points) on 4 vCPUs (AMD EPYC), summing to 39 s.", "r²SCAN+rVV10 relaxation in a fixed cell, 2 runs (4 atoms, 36 k-points, cell with vacuum): 10 s (4 steps) and 11 s (5 steps) on 4 vCPUs (AMD EPYC).", "r²SCAN+rVV10 single point with band energies, 8 runs (4 atoms, 36 k-points, cell with vacuum): from 8 s (bands at 21 k-points) to 14 s (bands at 48 k-points) on 4 vCPUs (AMD EPYC), summing to 87 s.", "HSE06 single point with band energies, 2 runs (4 atoms): 13 s (121 k-points, bands at 5 k-points) and 17 s (72 k-points, bands at 3 k-points, cell with vacuum) on 16 vCPUs (AMD EPYC).", "r²SCAN+rVV10+SOC single point with band energies (4 atoms, 25 k-points, bands at 12 k-points, cell with vacuum): 11 s on 4 vCPUs (AMD EPYC).", "r²SCAN+rVV10+SOC single point with band energies (4 atoms, 25 k-points, with a search for the band edges over many further k-points, cell with vacuum): 7 s on 16 vCPUs (AMD EPYC).", "Together these used 20 vCPU-minutes."]}}